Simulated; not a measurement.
{"formula": "Sr2SnSb2", "space_group": "P4/mbm", "property": "band gap", "method": {"name": "HSE06, without phonons or spin–orbit coupling", "program": "dft", "known_error": "In our tests HSE06 closed several narrow gaps, of up to 0.3 eV, and an optical one of 0.75 eV. A zero can also be false where the real crystal has a lower symmetry."}, "structure": {"cell": {"a": 8.274, "c": 4.717}, "sites": [["Sr", "4g", 0.1753, 0.6753, 0], ["Sn", "2b", 0, 0, 0.5], ["Sb", "4h", 0.3724, 0.8724, 0.5]], "relaxed_in": "r²SCAN+rVV10", "starting_structure": "a calculated one from the Alexandria database"}, "values": {"band_gap_eV": 0.0, "band_gap_with_spin_orbit_eV": null}, "ground_state": {"method": "r²SCAN+rVV10", "program": "dft", "energy_above_hull_meV_per_atom": 110, "band_gap_eV": 0.0, "band_gap_with_spin_orbit_eV": 0.0, "magnetic_order": "none"}, "notes_on_the_results": {"notes": ["HSE06 with spin–orbit coupling wasn't run, since so plain a metal would have no gap with it either."]}, "run_times": {"this_property": ["HSE06 single point with band energies (10 atoms, 54 k-points, bands at 9 k-points): 30 s on 16 vCPUs (AMD EPYC)."]}}